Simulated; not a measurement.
{"material": "amorphous Zn₅₃In₃₄Al₁₃ oxide", "nominal_atomic_percent": {"Al": 5.82, "In": 15.21, "O": 55.26, "Zn": 23.71}, "how_its_cells_were_made": "The learned potential PET-MAD-S 1.6 cooled 6 melts of about 100 atoms (starting temperature 2700 to 3200 K) at 60 to 69 K/ps, with its pressure corrected to DFT's, to 45% of their starting temperature, and then to 300 K in a few ps. VASP, in r²SCAN+rVV10 without spin, then relaxed each glass's atoms and volume at 0 K. Springs kept the hot anions from pairing. So fast a quench leaves more disorder than a real glass has, and the composition may really crystallise or unmix.", "cell": "Number 6 of 6. One cell's values scatter about the glass's.", "atoms_in_the_cell": {"Al": 6, "In": 16, "O": 57, "Zn": 24}, "structure": {"method": "A learned potential's quench, last relaxed in r²SCAN+rVV10 by our DFT code.", "cubic_cell_side_angstrom": 10.899, "positions_angstrom": {"Al": [[8.25, 1.97, 4.52], [4.11, 10.6, 4.34], [10.04, 6.98, 3.75], [10.33, 4.32, 8.91], [6.88, 9.22, 7.63], [6.06, 3.37, 2.56]], "In": [[6.52, 8.37, 0.76], [0.05, 9.26, 1.83], [5.12, 6.69, 3.52], [7.13, 3.35, 7.61], [7.59, 9.48, 4.09], [9.53, 8.11, 6.58], [6.44, 0.44, 9.79], [1.18, 9.45, 7.53], [9.69, 1.58, 7.75], [4.24, 8.14, 9.33], [9.53, 9.23, 9.96], [7.92, 3.15, 10.79], [7.61, 6.27, 9.44], [2.19, 6.12, 4.91], [1.85, 2.34, 5.79], [2.27, 1.2, 2.6]], "O": [[0.72, 4.67, 0.59], [4.76, 7.68, 1.8], [2.68, 5.78, 2.84], [0.82, 10.72, 3.25], [9.46, 2.56, 1.3], [5.21, 4.57, 3.54], [3.6, 4.7, 8.74], [10.87, 7.84, 0.23], [6.62, 4.34, 9.42], [1.95, 1.6, 0.42], [5.41, 8.11, 7.49], [0.78, 5.41, 8.79], [5.8, 10.68, 4.7], [4.66, 2.41, 2.0], [10.59, 8.17, 8.4], [2.15, 7.32, 6.84], [9.43, 8.52, 3.21], [7.99, 9.51, 6.23], [8.29, 7.53, 0.1], [2.93, 9.6, 8.54], [6.72, 7.57, 4.45], [0.17, 9.42, 5.76], [8.83, 0.45, 3.79], [5.05, 9.65, 10.65], [2.11, 8.81, 1.84], [9.5, 6.48, 5.33], [9.18, 4.96, 10.12], [9.16, 3.44, 4.32], [6.98, 9.9, 2.11], [10.02, 5.66, 2.57], [0.84, 7.33, 3.98], [3.73, 4.33, 0.52], [7.63, 9.68, 9.22], [5.79, 10.75, 7.74], [10.87, 1.55, 6.02], [5.71, 6.88, 10.14], [2.73, 7.0, 10.29], [1.8, 3.13, 3.24], [7.92, 1.76, 6.25], [4.67, 1.65, 9.55], [2.07, 4.37, 6.01], [9.32, 3.93, 7.51], [9.86, 10.53, 0.63], [3.05, 1.04, 4.75], [7.95, 1.89, 9.01], [7.85, 7.4, 7.73], [10.86, 10.86, 8.66], [4.01, 10.83, 2.57], [2.51, 1.62, 7.78], [7.19, 4.25, 1.56], [6.95, 4.91, 6.19], [6.99, 1.33, 0.7], [4.29, 6.22, 5.4], [10.86, 2.69, 9.34], [5.23, 2.77, 6.67], [3.4, 9.07, 4.81], [6.8, 2.16, 3.56]], "Zn": [[8.65, 0.67, 1.7], [4.96, 5.08, 10.17], [1.6, 9.09, 4.16], [0.28, 2.73, 0.48], [3.86, 2.36, 0.21], [2.74, 7.05, 1.37], [6.67, 6.81, 6.23], [0.92, 7.19, 9.59], [5.89, 0.68, 2.34], [8.97, 4.69, 5.74], [3.93, 0.3, 8.21], [10.5, 0.15, 4.76], [0.9, 4.7, 2.5], [3.48, 4.02, 2.49], [3.97, 2.94, 8.16], [1.34, 1.22, 9.37], [8.91, 4.03, 2.54], [6.09, 0.99, 6.15], [9.93, 6.18, 0.64], [3.92, 8.04, 6.32], [3.79, 9.48, 1.25], [2.31, 5.52, 7.59], [2.23, 4.91, 10.3], [5.16, 4.34, 5.5]]}}, "density": {"method": "The volume that VASP's r²SCAN+rVV10 gave after the learned potential's quench.", "known_error": "It was 4% from the measured density (root mean square) in 45 oxide glasses and dense films.", "g_per_cm3": 5.75}, "thermal_conductivity": {"method": "Calculated by the harmonic theory of Allen and Feldman, in r²SCAN+rVV10 without spin, by our plane-wave PAW DFT code. That relaxed the cell's atoms again at its volume, to 0.003 eV/Å, and found its force constants by perturbation theory, at 500 eV and Γ. They were interpolated to 4×4×4 wavevectors, with the long-ranged forces of the Born charges. A mode's diffusivity sums its couplings to the others by the heat flux, and we gave that sum's delta function a Gaussian's standard deviation of 0.99 meV, which is four spacings of the lower half of the modes. The modes have Bose–Einstein statistics, and the structure is frozen at every temperature. Anharmonicity, the long free paths of sound waves, any electrons' heat and a film's interfaces are left out.", "known_error": "It usually reads low, and it failed its check on films. For about 55 bulk oxide glasses at room temperature, it gave a median 0.8 of the measured value, and 0.65 to 1.1 for eight in ten. About a quarter of those were measured as diffusivities, which we multiplied by our own heat capacities. For 19 oxide and nitride films the median was 0.8 too, but that range was 0.5 to 1.6, and it predicted the changes between one laboratory's films no better than assuming none. In–Zn and In–Ga–Zn oxides read 0.45 to 0.75, and no oxide of Hf or Zr could be checked. Other temperatures are nearly unchecked, and the cold values can be much lower still, as Si₃N₄'s was at 100 K.", "at_300_k_w_per_m_k": 0.727, "along_x_y_and_z_at_300_k_w_per_m_k": [0.703, 0.725, 0.752], "by_temperature_w_per_m_k": {"100 K": 0.426, "150 K": 0.549, "200 K": 0.632, "250 K": 0.688, "300 K": 0.727, "400 K": 0.773, "500 K": 0.798, "600 K": 0.813}}, "dielectric_response": {"method": "Perturbation theory in r²SCAN+rVV10 by our DFT code, on a shifted 2×2×2 mesh, with the ions' part from the harmonic modes at Γ. One soft mode can dominate that part in a cell.", "known_error": "These weren't themselves checked against measurements. In 356 oxide cells both constants were a median 2% above those of a method in VASP, whose static constant erred by about 25% against measured oxides. That one was 1.6 to 1.8 times too high for five of nine films with much La or Zr, and only 0.4 to 0.6 of the four highest measured constants, those of Nb₂O₅, SrTa₂O₆, LaLuO₃ and a bismuth borate.", "electronic_dielectric_constant": 4.1, "static_dielectric_constant": 15.5, "mean_born_charges_e": {"Al": 2.69, "In": 3.19, "O": -2.06, "Zn": 2.09}}, "run_times": ["r²SCAN+rVV10 relaxation, perturbation theory with a field and Allen–Feldman sums in our DFT code (103 atoms): 576 s on 16 vCPUs (AMD EPYC)."]}